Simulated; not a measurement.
{"formula": "Bi2S6O21", "space_group": "P-1", "property": "point defect", "of": {"defect": "N on O's site", "site": ["O", "2i", 0.2681, 0.7153, 0.4406]}, "method": {"name": "HSE06 supercell at one k-point, with the atoms held where r²SCAN+rVV10 left them after a search in PBEsol, and corrected for its size", "program": "VASP 6.6.1, with our DFT code for the band gap and the permittivities, and pydefect 0.10.1 for the correction"}, "notes": ["Only the nearest neighbours are listed, so longer bonds may be left out.", "The remaining notes are on the crystal's structure and ground state.", "A crystal with this formula and space group has been made, but this one began from another, predicted structure, and needn't have the same arrangement of atoms.", "Without spin–orbit coupling, a wide gap in r²SCAN+rVV10 of an oxide of Bi is typically within about 10% of the measured edge of absorption.", "With spin–orbit coupling a gap in r²SCAN+rVV10 is usually too narrow, so it needn't be nearer the real one than the gap without."], "caution": "Some of these results are doubtful; see the notes after them.", "values": {"host_band_gap_eV": 6.02, "stable_charges": [1, 0, -1], "transition_levels": [{"charges": "+1/0", "above_valence_band_eV": 0.85, "below_conduction_band_eV": 5.17}, {"charges": "0/-1", "above_valence_band_eV": 1.9, "below_conduction_band_eV": 4.12}]}, "structure": {"cell": {"a": 6.54, "b": 10.185, "c": 11.474, "alpha": 91.13, "beta": 97.35, "gamma": 94.39}, "sites": [["Bi", "2i", 0.0906, 0.0944, 0.2668], ["Bi", "2i", 0.3416, 0.4136, 0.7239], ["S", "2i", 0.0838, 0.8098, 0.4493], ["S", "2i", 0.1296, 0.446, 0.2349], ["S", "2i", 0.1658, 0.1698, 0.9296], ["S", "2i", 0.2218, 0.6736, 0.9089], ["S", "2i", 0.4247, 0.0672, 0.7746], ["S", "2i", 0.4673, 0.702, 0.5419], ["O", "2i", 0.0169, 0.5118, 0.6894], ["O", "2i", -0.0118, 0.0975, 0.8615], ["O", "2i", 0.0052, 0.4216, 0.1068], ["O", "2i", 0.029, 0.7978, 0.5672], ["O", "2i", 0.0706, 0.2474, 0.6423], ["O", "2i", 0.166, 0.9414, 0.4234], ["O", "2i", 0.1878, 0.7776, 0.8245], ["O", "2i", 0.1698, 0.165, 0.0545], ["O", "2i", 0.2127, 0.3225, 0.2698], ["O", "2i", 0.2107, 0.302, 0.8885], ["O", "2i", 0.2477, 0.7121, 0.0296], ["O", "2i", 0.2681, 0.7153, 0.4406], ["O", "2i", 0.2396, 0.0076, 0.7032], ["O", "2i", 0.2905, 0.5474, 0.2191], ["O", "2i", 0.3686, 0.5831, 0.8756], ["O", "2i", 0.381, 0.6272, 0.6325], ["O", "2i", 0.4115, 0.0191, 0.2044], ["O", "2i", 0.364, 0.0869, 0.9072], ["O", "2i", 0.4058, 0.3741, 0.5253], ["O", "2i", 0.4472, 0.1668, 0.4233], ["O", "2i", 0.5107, 0.803, 0.2637]], "relaxed_in": "r²SCAN+rVV10", "starting_structure": "a calculated one from the Alexandria database"}, "ground_state": {"method": "r²SCAN+rVV10", "program": "our DFT code", "energy_above_hull_meV_per_atom": 0, "magnetic_order": "none"}, "notes_on_the_results": {"notes": ["Charges from +1 to −1 were calculated, in a supercell of 116 atoms whose images lie 11.7 Å apart. There, at one mean-value k-point, away from Γ, VASP relaxed eleven defect structures with PBEsol, and then, with r²SCAN+rVV10, the best at each charge that the defect held. A relaxation stops, often at its first step in the second functional, once it is predicted to gain under 4 meV more in the first or 8 meV in the second, and that gain is counted. One that runs out of steps may have up to 50 meV left. The size correction (after Kumagai and Oba) uses a static permittivity of 10.0 to 16.1 by axis. Of three sites it is on the one that is lowest at a charge of −1, by 1.12 and 1.80 eV in PBEsol. Its other charges were started only there, and on another site its levels may differ. Of the 21 sites that O has, only three were calculated.", "VASP then ran HSE06 on three of the defect's structures and on the perfect cell, with the atoms held. Those are the states that were stable in r²SCAN or might become so, and the hybrid hasn't tested any other charge. The valence-band top is the perfect cell's highest level, moved by r²SCAN's step from its k-point to the true top, and the gap of 6.0 eV is HSE06's by our DFT code. These values leave out spin–orbit coupling, which narrows the ground state's gap by 1.12 eV.", "As the Fermi level rises through the gap, the defect's charge goes from +1 to 0, then −1. (+1/0) lies 0.85 eV above the valence-band top and 5.17 eV below the conduction-band bottom. (0/−1) lies 1.90 eV above the valence-band top and 4.12 eV below the conduction-band bottom.", "Counting from the valence-band top, the study from r²SCAN+rVV10's energies, in the same gap, has (+1/0) at 0.75 eV; (0/−1) at 2.02 eV.", "At a charge of −1, it has 2 S at 1.56 Å, where O had 2 S at 1.61 to 1.65 Å. At a charge of 0, with one unpaired electron and 66% of the atoms' spin on one N, it has 2 S at 1.65 Å, where O had 2 S at 1.61 to 1.65 Å. At a charge of +1, it has 1 O at 1.62 Å and 2 S at 1.64 to 1.78 Å, where O had 2 S at 1.61 to 1.65 Å, and lies 0.4 Å off the site.", "At a charge of +1, HSE06 leaves a force of 0.8 eV/Å, net of any in the perfect cell, on an atom, so that state might gain up to some tenths of an eV by relaxing.", "In the study in r²SCAN, the last hole at a charge of +1 is bound hardly more deeply, if at all, than one that traps itself in the perfect crystal, which gains 1.32 eV with its self-interaction avoided. So it may belong or pass to the host, and that charge may not be stable. In such a compound of Bi, HSE06's gap may be too wide as well as too narrow, and the levels' depths err with it.", "The remaining notes are on the crystal's structure and ground state.", "The crystal's relaxation moved far from the starting structure.", "The crystal's strongest bonds, judged by their lengths, formed layers before its relaxation, and now form a three-dimensional network.", "The ground state's band edges weren't searched for again with spin–orbit coupling, so its gap with that may be too wide."], "on_the_method": {"known_error": "Only two deep acceptors' levels were checked, which were 0.06 and 0.13 eV deeper than measured."}}, "run_times": {"this_property": ["Our DFT code, r²SCAN single point, 2 runs (58 atoms): 14 s (16 k-points) and 39 s (60 k-points) on 16 vCPUs (AMD EPYC).", "Our DFT code, r²SCAN single point with band energies, 2 runs (58 atoms, 16 k-points): 20 s (bands at 14 k-points) and 51 s (bands at 63 k-points) on 16 vCPUs (AMD EPYC).", "Our DFT code, HSE06 single point with band energies (58 atoms, 8 k-points, bands at 1 k-point): 5.6 min on 32 vCPUs (AMD EPYC).", "Our DFT code, r²SCAN single point with band energies (58 atoms, 32 k-points, bands at 4 k-points): 27 s on 16 vCPUs (AMD EPYC).", "Our DFT code, r²SCAN DFPT Γ-point phonons, permittivity and Born charges with their ground state (58 atoms, 16 k-points, further k-points of its own for the field's response): 5.2 min on 16 vCPUs (AMD EPYC).", "pydefect, finite-size charge corrections, 12 runs: 3 to 6 s each on 4 vCPUs (AMD EPYC), summing to 48 s.", "Its runs, timed or not, include those on the perfect crystal, and the semilocal search for the defect's structures."]}}